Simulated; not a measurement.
{"reaction": "GeH2(NH2Me) → GeH2 + MeNH2", "what": "Loss of NH2Me from dihydrido(methylamine)germanium as a neutral molecule, in the gas", "ligands": {"NH2Me": "methylamine"}, "about": "Each species is calculated as one uncharged molecule in vacuum, in its lowest form found, whatever its form in a real solid, liquid or vapour. Molecules are chosen to fill series, and some have never been made.", "series": ["Loss of NH2Me from MH2(NH2Me) as a neutral molecule, in the gas", "Loss of L from GeH2L as a neutral molecule, in the gas"], "method": {"program": "The DFT code, in Gaussian basis sets, with all electrons and scalar relativity (X2C).", "structures": "Shapes, conformers and spins were searched with the learned potential OrbMol-v2. The lowest few of each spin were then relaxed in PBE0-D3(BJ), which also gave the harmonic vibrations. That used x2c-TZVPPall on C and H, and the energies' basis on other atoms.", "energies": "Single points on those structures, each with a search for lower electronic states, in x2c-TZVPPall (quadruple zeta from K on) with added diffuse functions, and with no counterpoise correction. Open shells are unrestricted, and so is a singlet where that lowers it. Each species has the spin that is lowest in ωB97M-V, which is the main method. ωB97M(2) is a double hybrid.", "CCSD(T)": "On restricted Hartree–Fock orbitals, in x2c-TZVPPall, plus MP2's change on going to x2c-QZVPPall with added diffuse functions. Hf to Hg instead have cc-pwCVTZ-PP and cc-pwCVQZ-PP, with core potentials. The valence is correlated, with any shells just under it, and the rest is frozen. It isn't extrapolated to a complete basis.", "thermal_terms": "An ideal gas at 1 bar, of rigid rotors with PBE0-D3(BJ)'s unscaled harmonic vibrations. The entropy of modes under about 100 cm⁻¹ is damped by Grimme's formula. Only one conformer counts, so entropies and free energies of floppy molecules are rough. All the methods share these terms, and the spin–orbit shift.", "charges_and_bond_orders": "Intrinsic charges and spin populations come from the DFT code's own form of intrinsic atomic orbitals, and bond orders are Wiberg–Mayer indices in similar orbitals.", "spin_orbit_coupling": "Only degenerate radicals' first-order lowering is counted, from their PBE0 orbitals, or for a free atom from the DFT code's built-in PBE atom."}, "check_against_measurements": "This reaction counts as unchecked, as the check had too few cases like it. On 25 measured binding enthalpies of neutral ligands (mostly CO on transition metals, and amines and ethers on group 13), ωB97M-V is off by a mean of 13 kJ/mol (12%), and misses the marks that were set beforehand.", "check_of_the_search": "Of 139 random reactions that were searched again, with 2.5 times the effort and other random starts, 0 of 263 species and 2 of 32 saddles came out over 4 kJ/mol lower. The largest fall in a barrier was 41 kJ/mol (13%). The reaction enthalpies moved by a mean of 0.1 kJ/mol (0.04%). That leaves out 1 whose repeat hadn't ended.", "products_less_reactants": {"enthalpy_at_298_K_kJ_per_mol": {"ωB97M-V": 106.3, "PBE0-D3(BJ)": 115.7, "r²SCAN-D4": 121.6, "ωB97M(2)": 111.2, "CCSD(T)": 107.5}, "agreement": "The 5 values agree on its sign. They span 15 kJ/mol, or 14% of ωB97M-V's.", "its_parts_kJ_per_mol": {"ωB97M-V electronic energy": 118.3, "spin–orbit shift": 0.0, "PBE0-D3(BJ) zero-point energy": -16.1, "heating to 298 K": 4.1}, "PBE0-D3(BJ)_entropy_at_298_K_J_per_mol_K": 141, "ωB97M-V_Gibbs_energy_at_1_bar_kJ_per_mol": {"298 K": 64, "500 K": 35, "700 K": 7}, "D3(BJ)_dispersion's_part_of_PBE0's_value_kJ_per_mol": 7.5}, "the_broken_bond_in_PBE0-D3(BJ)": {"ligand": "NH2Me", "distances_Å": {"Ge–N": 2.149}, "bond_order": 0.53, "relaxed_force_constant_N_per_m": 101, "ligand's_intrinsic_charge_e": 0.31, "ligand's_Bader_charge_e": 0.13, "electronic_energy_to_part_the_unrelaxed_fragments_kJ_per_mol": 128, "their_relaxation_afterwards_kJ_per_mol": {"the rest": 0, "the ligand": -1}}, "ceilings_on_the_rate": {"method": "A rough ceiling, as no path was searched: the equilibrium constant, times the rate at which the two products would rejoin if every collision of hard spheres 5 Å across did so, and at most kT/h. A barrier to rejoining, a change of spin or the need to line up makes the real rate lower, perhaps by powers of ten. It's the forward rate alone, in the high-pressure limit, so a small molecule at a reactor's pressure can be far slower, and a surface far faster. The rates aren't checked against measurements, and an error of 10 kJ/mol changes one 8-fold at 300 °C. The methods share their entropies, whose error can be tenfold too, and isn't in the spread.", "200 °C": {"log10_of_the_rate_per_s": {"ωB97M-V": 5.6, "PBE0-D3(BJ)": 4.5, "r²SCAN-D4": 3.9, "ωB97M(2)": 5.0, "CCSD(T)": 5.4}, "spread_across_methods_in_powers_of_ten": 1.7, "in_ωB97M-V": {"set_by": "the products' parting", "ΔH_kJ_per_mol": 105, "log10_of_the_prefactor_of_exp(−ΔH/RT)_per_s": 17.2}}, "300 °C": {"log10_of_the_rate_per_s": {"ωB97M-V": 7.6, "PBE0-D3(BJ)": 6.7, "r²SCAN-D4": 6.2, "ωB97M(2)": 7.1, "CCSD(T)": 7.5}, "spread_across_methods_in_powers_of_ten": 1.4, "in_ωB97M-V": {"set_by": "the products' parting", "ΔH_kJ_per_mol": 105, "log10_of_the_prefactor_of_exp(−ΔH/RT)_per_s": 17.1}}, "400 °C": {"log10_of_the_rate_per_s": {"ωB97M-V": 9.0, "PBE0-D3(BJ)": 8.2, "r²SCAN-D4": 7.8, "ωB97M(2)": 8.6, "CCSD(T)": 8.9}, "spread_across_methods_in_powers_of_ten": 1.2, "in_ωB97M-V": {"set_by": "the products' parting", "ΔH_kJ_per_mol": 103, "log10_of_the_prefactor_of_exp(−ΔH/RT)_per_s": 17.0}}}, "species": [{"species": "GeH2(NH2Me)", "name": "dihydrido(methylamine)germanium", "formula": "CH7GeN", "spin": "singlet", "starts_relaxed": {"by the learned potential": 40, "by DFT, until clearly higher": 2}, "in_PBE0-D3(BJ)": {"bonds_to_the_centre": [{"ligand": "H", "count": 2, "distances_Å": {"Ge–H": 1.595}, "bond_order": 0.97, "relaxed_force_constant_N_per_m": 199, "ligand's_intrinsic_charge_e": -0.14}, {"ligand": "NH2Me", "count": 1, "distances_Å": {"Ge–N": 2.149}, "bond_order": 0.53, "relaxed_force_constant_N_per_m": 101, "ligand's_intrinsic_charge_e": 0.31}], "angles_degrees": {"H–Ge–H": [92], "H–Ge–N": [86, 87]}, "centre's_charge_e": {"intrinsic": -0.03, "Bader": 0.74}, "dipole_moment_D": 4.88, "highest_filled_level_eV": -5.59, "orbital_gap_eV": 4.78, "zero_point_energy_kJ_per_mol": 213.1, "entropy_at_298_K_J_per_mol_K": 320, "strongest_harmonic_infrared_bands_[cm⁻¹,km/mol]": [[754, 50], [897, 68], [1018, 54], [1843, 379], [1854, 444]], "atoms_Å": "Ge 0.000 0.000 0.000; H -1.098 -0.975 -0.623; H 0.979 -0.210 -1.243; C 2.255 -1.507 1.361; N 0.911 -1.756 0.840; H 2.876 -1.131 0.550; H 2.196 -0.736 2.128; H 2.713 -2.405 1.781; H 0.298 -2.106 1.566; H 0.924 -2.446 0.099"}}, {"species": "GeH2", "name": "germylene", "formula": "H2Ge", "spin": "singlet", "spins_tried": ["singlet", "triplet"], "starts_relaxed": {"by the learned potential": 18, "by DFT, until clearly higher": 6}, "in_PBE0-D3(BJ)": {"bonds_to_the_centre": [{"ligand": "H", "count": 2, "distances_Å": {"Ge–H": 1.589}, "bond_order": 0.99, "relaxed_force_constant_N_per_m": 214, "ligand's_intrinsic_charge_e": -0.1}], "angles_degrees": {"H–Ge–H": [91]}, "centre's_charge_e": {"intrinsic": 0.2, "Bader": 0.81}, "dipole_moment_D": 0.24, "highest_filled_level_eV": -6.96, "orbital_gap_eV": 3.93, "zero_point_energy_kJ_per_mol": 28.4, "entropy_at_298_K_J_per_mol_K": 220, "strongest_harmonic_infrared_bands_[cm⁻¹,km/mol]": [[932, 56], [1906, 318], [1917, 357]], "atoms_Å": "Ge 0.000 0.000 0.000; H 1.074 0.072 -1.170; H 0.936 -0.985 0.825"}}, {"species": "MeNH2", "name": "methylamine", "formula": "CH5N", "smiles": "CN", "spin": "singlet"}], "run_times": ["search over shapes, conformers and spins, with the learned potential OrbMol-v2, 3 runs (3 to 10 atoms): 12 to 47 s each on 4 vCPUs (AMD EPYC, Intel Xeon).", "PBE0-D3(BJ) relaxations and vibrations, in the DFT code, 3 runs (3 to 10 atoms): 18 to 94 s each on 4 vCPUs (AMD EPYC).", "single points in four functionals, with PBE0's charges and bond orders, in the DFT code, 3 runs (3 to 10 atoms): 11 to 52 s each on 4 vCPUs (AMD EPYC).", "CCSD(T) in a triple-zeta basis, and MP2 in a quadruple-zeta one, in the DFT code (10 atoms): 30 s on 8 vCPUs (AMD EPYC).", "CCSD(T) in a triple-zeta basis, and MP2 in a quadruple-zeta one, in the DFT code, 2 runs (3 to 7 atoms): 5 s each on 4 vCPUs (AMD EPYC).", "PBE0-D3(BJ) single points of the two unrelaxed fragments, in the DFT code (3 atoms): 7 s on 4 vCPUs (AMD EPYC)."]}